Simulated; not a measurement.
{"formula": "SmCoC2", "space_group": "Cc", "property": "orbital make-up of the electronic states", "method": {"name": "r²SCAN, with Löwdin's projections of the states", "program": "our DFT code", "known_error": "In our tests on 61 crystals, our DFT code and VASP agreed within 0.05 eV on a centre and 1 point on a share nine times in ten, but another choice of orbitals often changes a share by 10 to 60% of itself, and typically moves a centre by 0.1 eV, or by 0.3 for an early metal's d and 0.7 for a metal's p."}, "notes": ["Our DFT code projects the states on free atoms' orbitals, made orthogonal by Löwdin's method, and our own script averages over energy, so counts and shares are approximate.", "A shell's centre is the mean energy of the middle 80% of its filled states, over all its element's atoms, and its marks are the means around their 10% and 90% points. Its count includes its share of the bonds, so a formally empty shell has one too.", "Energies are from the Fermi level, and states are counted down to −12 eV, or −17 for Sm 5d and C 2p. A shell may have gaps between its marks, so its centre is a mean and needn't be a level. Weight in a distant band can pull a mark far out, and the centre too.", "Densities of states are of both spins, and are converged to about 5%, except beside narrow peaks and in dips. Those at the Fermi level are averaged over about 0.1 eV, so beside a steep edge they take in its tail.", "The rest of the states lies in shells that aren't named, such as most elements' outer s, or in no orbital, as between the atoms. Most metals' empty p shells aren't projected on, so their neighbours' counts and shares take in part of that weight.", "The d shell of Sm is wide enough to take in part of the neighbours' states, so its weight in the filled states and at the Fermi level can be too high.", "The remaining notes are on the crystal's structure and ground state.", "Sm is calculated as trivalent, with its 4f electrons held in the core, so their moment and levels are left out. Its PAW file is pslibrary's, regenerated with an added f projector that was set by agreement with VASP."], "caution": "The crystal's structure or ground state is in some doubt; see the notes after the results.", "structure": {"cell": {"a": 5.275, "b": 5.281, "c": 7.324, "beta": 101.41}, "sites": [["Sm", "4a", 0, 0.0711, 0], ["Co", "4a", 0.0564, 0.4301, 0.6952], ["C", "4a", 0.3281, 0.1816, 0.7736], ["C", "4a", 0.4828, 0.0752, 0.9281]], "relaxed_in": "r²SCAN", "starting_structure": "a calculated one from the Materials Project"}, "values": {"filled_shells": {"Sm 5d": {"electrons_per_atom": 2.0, "centre_eV": -3.72, "lower_mark_eV": -9.9, "upper_mark_eV": -0.9}, "Co 3d": {"electrons_per_atom": 7.8, "centre_eV": -1.84, "lower_mark_eV": -4.7, "upper_mark_eV": -0.6}, "C 2p": {"electrons_per_atom": 3.2, "centre_eV": -5.13, "lower_mark_eV": -9.9, "upper_mark_eV": -1.7}}, "states_at_the_fermi_level_per_eV_per_atom": 0.16, "mean_states_per_eV_per_atom_in_ranges_from_the_fermi_level": {"−1.5 to 0 eV": 0.74, "−0.3 to 0 eV": 0.3, "0 to 0.3 eV": 0.21, "0 to 1.5 eV": 0.32}, "shares_at_the_fermi_level_percent": {"Co 3d": 54, "Sm 5d": 21, "C 2p": 19, "the rest": 5}, "states_at_the_fermi_level_per_eV_per_atom_of_its_element": {"Sm 5d": 0.14, "Co 3d": 0.35, "C 2p": 0.06}}, "ground_state": {"method": "r²SCAN", "program": "our DFT code", "energy_above_hull_meV_per_atom": 0, "magnetic_order_without_4f_moments": "antiferromagnetic", "kind_of_order_is_decided_in_this_method": false}, "notes_on_the_results": {"notes": ["Within 1.5 eV of the Fermi level the density of states, per eV and atom and averaged over about 0.1 eV, is highest (1.20) at −1.15 eV. It stays above half of that from −2.38 to −0.68 eV, which reaches beyond those 1.5 eV. Within 1.5 eV of the Fermi level it is lowest (0.13) at +0.05 eV.", "The remaining notes are on the crystal's structure and ground state.", "The magnetic order is undecided, since the lowest states are too close to rank with confidence. Only some starts reach its moments, and DFT often gives such a metal moments that the real one lacks, so this one's may not be real."]}, "run_times": {"this_property": ["Our DFT code, r²SCAN single point with density of states (16 atoms, 245 k-points, 1,521-point k-mesh for the density of states, spin-polarised): 2.5 min on 16 vCPUs (AMD EPYC)."]}}